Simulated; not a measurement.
{"formula": "Mn3Co", "space_group": "P4/mmm", "property": "electric field gradients and quadrupole couplings", "method": {"name": "r²SCAN", "program": "dft", "known_error": "In our tests on 74 crystals, none a known magnet or with a U, 83 quadrupole couplings lay typically 10% from the measured ones, but small ones can be far off, and in four salts with nearly degenerate d orbitals Fe's Mössbauer splittings were mostly 1.6 to 3 times too large."}, "notes": ["The gradients are for atoms at rest. Vzz is the tensor's principal value of largest size. A coupling is the size of eQVzz/h, for the isotope's tabulated quadrupole moment Q (Stone, IAEA, INDC(NDS)-0833, 2021). A site's number counts its element's sites in the structure's order.", "The gradients are those of the magnetic state, whose order, uneven filling of the orbitals or slight distortion can give a site a gradient or an asymmetry that the structure's symmetry forbids. Where it makes a site's atoms differ, the largest is given. An NQR line leaves out the hyperfine field of that order, which would split it.", "The remaining notes are on the crystal's structure and ground state.", "r²SCAN puts the magnetic metals Cr, Fe and Co too low in energy beside many of their compounds, so one that has been made can seem unstable, most of all where that element is among its competing phases.", "r²SCAN can give a metal moments that are too large, or that the real one lacks, and can choose the wrong order.", "r²SCAN's large moments on Mn made several metals' volumes over 5% too large in our tests."], "caution": "Some of these results are doubtful; see the notes after them.", "values": {"sites": {"Mn1": {"Vzz_1e21_V_per_m2": -0.6, "asymmetry": 0.0, "isotope": "55Mn", "quadrupole_coupling_size_MHz": 4.82, "highest_NQR_line_MHz": 1.45}, "Mn2": {"Vzz_1e21_V_per_m2": -2.4, "asymmetry": 0.47, "isotope": "55Mn", "quadrupole_coupling_size_MHz": 19.2, "highest_NQR_line_MHz": 5.53}, "Co": {"Vzz_1e21_V_per_m2": -1.01, "asymmetry": 0.0, "Vzz_axis": "along c", "isotope": "59Co", "quadrupole_coupling_size_MHz": 10.2, "highest_NQR_line_MHz": 2.19}}}, "structure": {"cell": {"a": 4.049, "c": 3.153}, "sites": [["Mn", "1a", 0, 0, 0], ["Mn", "2e", 0, 0.5, 0.5], ["Co", "1c", 0.5, 0.5, 0]], "relaxed_in": "r²SCAN", "starting_structure": "a calculated one from the Open Quantum Materials Database"}, "ground_state": {"method": "r²SCAN", "program": "dft", "energy_above_hull_meV_per_atom": 73, "magnetic_order": "ferrimagnetic"}, "notes_on_the_results": {"notes": ["By Löwdin's projections, Co's d orbitals hold 7.86 electrons, and dxy + dx²−y² − (dxz + dyz)/2 − dz² is +0.01, with z along the axis of Vzz. These counts move charge from anions to cations, so they compare only between sites with like neighbours, and to about 0.03 electron. A positive imbalance makes Vzz more positive, but uneven p orbitals, which aren't counted, often outweigh it.", "At Mn1 and Mn2, a coarser mesh of k-points may change the gradient by up to a quarter, or by 0.04 × 10²¹ V/m² where it is small.", "The remaining notes are on the crystal's structure and ground state.", "The crystal's relaxation moved far from the starting structure.", "The crystal's relaxation began in space group Pm-3m with 4 atoms in the primitive cell, and didn't keep that symmetry.", "Another structure of this formula, one from the Materials Project in space group Cmcm, lies 9 meV per atom below the crystal.", "A non-collinear magnetic order, of which none was calculated, is likely to be lower."]}, "run_times": {"this_property": ["r²SCAN single point with electric field gradients, 2 runs (4 atoms, spin-polarised): 53 s (7,056 k-points) and 3.7 min (18,816 k-points) on 16 vCPUs (Intel Xeon).", "r²SCAN single point (4 atoms, 4,056 k-points, spin-polarised): 3.1 min on 4 vCPUs (Intel Xeon).", "Together these used 86 vCPU-minutes."]}}